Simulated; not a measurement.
{"formula": "SnSbTe2", "space_group": "P4/mmm", "property": "plasma frequency and Fermi velocity", "method": {"name": "r²SCAN+rVV10", "program": "The DFT code and BoltzTraP2 26.3.1", "known_error": "In our tests on 28 metals, its plasma frequencies missed the measured ones by 13% in the median and were mostly too high, most of all in the magnets Fe and FeSn, at 1.7 and 2.6 times the measured."}, "notes": ["BoltzTraP2 interpolated the bands from 2520 irreducible k-points. The sums over the Fermi surface are at 300 K, without spin–orbit coupling. The plasma frequency is Drude's, unscreened. All electrons are taken to have one mean free path λ, which isn't calculated. Correlations that make electrons heavier are left out."], "structure": {"cell": {"a": 4.45, "c": 6.296}, "sites": [["Sn", "1a", 0, 0, 0], ["Sb", "1d", 0.5, 0.5, 0.5], ["Te", "1b", 0, 0, 0.5], ["Te", "1c", 0.5, 0.5, 0]], "relaxed_in": "r²SCAN+rVV10", "starting_structure": "a calculated one from the Alexandria database"}, "values": {"plasma_frequency_eV": 6.63, "rms_fermi_velocity_1e5_m_per_s": 9.3, "resistivity_times_mean_free_path_1e-16_ohm_m2": 11.7, "lowest_plasma_frequency_eV": 6.56, "highest_plasma_frequency_eV": 6.76, "resistivity_times_mean_free_path_along_best_axis_1e-16_ohm_m2": 11.7, "resistivity_times_mean_free_path_along_worst_axis_1e-16_ohm_m2": 11.8}, "ground_state": {"method": "r²SCAN+rVV10", "program": "dft", "energy_above_hull_meV_per_atom": 94, "magnetic_order": "none"}, "notes_on_the_results": {"notes": ["The plasma frequency is 6.56 eV in the ab plane and 6.76 along c, with a root mean square of 6.63. On their own k-mesh, these sums have 0.61 states per eV and atom at the Fermi level.", "The resistivity times λ is 11.7 × 10⁻¹⁶ Ω m² in the ab plane and 11.8 along c, with a harmonic mean of 11.7."]}, "run_times": {"this_property": ["r²SCAN+rVV10 single point with band energies, 2 runs (4 atoms, 392 k-points): 9 s (bands at 72 k-points) and 19 s (bands at 168 k-points) on 4 vCPUs.", "r²SCAN+rVV10 single point with band energies, 7 runs (4 atoms, 392 k-points): from 7 s (bands at 320 k-points) to 55 s (bands at 2,520 k-points) on 16 vCPUs, summing to 1.8 min.", "BoltzTraP2, band interpolation and Boltzmann transport, 5 runs (4 atoms): from 9 s (5 bands, 168 irreducible k-points) to 82 s (6 bands, 2,520 irreducible k-points) on 4 vCPUs (AMD EPYC), summing to 2.3 min.", "Together these used 40 vCPU-minutes."]}}